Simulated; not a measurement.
{"formula": "EuGaSn", "space_group": "P6_3/mmc", "property": "relaxed structure and formation energy", "method": {"name": "r²SCAN", "program": "dft", "known_error": "On alloys and other crystals with few anions or none in our tests, it missed measured formation enthalpies by 0.05 eV per atom and volumes by 1.5% on average. Its competing phases and elements may have used one too. Put on one zero, their energies agreed within 0.13 meV per atom in nine of ten, but about one magnetic run in fifty ended in another state."}, "notes": ["A learned potential took the relaxation's first steps, and DFT finished it. No distortion of lower symmetry was looked for, except any that an order of spins or orbitals brings, so the crystal may be unstable against one.", "The values with spin–orbit coupling rest on a further run, with no atom moved and the spins started along c. All the others leave it out.", "The hull is built from a list of measured and predicted phases of these elements, in the same method. Most of those were relaxed by a learned potential and then loosely by DFT, which in a few left the potential's cell as it was.", "The states at the Fermi level are averaged over about 0.1 eV.", "A label such as Eu1 counts that element's sites, in the structure's order.", "So a metal's formation energy can be about 0.1 eV too high for each Sn atom, as our fit to measured intermetallics also finds, with a wide scatter. That changes its energy above the hull only where elemental Sn is a competing phase.", "A non-collinear magnetic order, of which none was calculated, may be lower.", "r²SCAN can choose the wrong magnetic order in a metal."], "caution": "Some of these results are doubtful; see the notes after them.", "structure": {"cell": {"a": 4.517, "c": 18.171}, "sites": [["Eu", "2a", 0, 0, 0], ["Eu", "2b", 0, 0, 0.25], ["Ga", "4f", "1/3", "2/3", 0.1624], ["Sn", "4f", "1/3", "2/3", 0.6155]], "relaxed_in": "r²SCAN", "before_relaxation": {"source": "a measured one from the Crystallography Open Database", "space_group": "P6_3/mmc", "cell": {"a": 4.524, "c": 18.067}, "sites": [["Eu", "2a", 0, 0, 0], ["Eu", "2b", 0, 0, 0.25], ["Ga", "4f", "1/3", "2/3", 0.162], ["Sn", "4f", "1/3", "2/3", 0.6168]]}}, "values": {"formation_energy_eV_per_atom": -0.674, "energy_above_hull_meV_per_atom": 0, "cohesive_energy_eV_per_atom": 3.43, "band_gap_eV": 0.0, "states_at_fermi_level_per_eV_per_atom": 0.22, "unenhanced_sommerfeld_coefficient_mJ_per_K2_per_mol_of_atoms": 0.53, "density_g_per_cm3": 7.04, "volume_Å3_per_atom": 26.76, "magnetic_order": "antiferromagnetic", "kind_of_order_is_decided_in_this_method": false, "net_moment_μB_per_formula_unit": 0.0, "formation_energy_with_spin_orbit_eV_per_atom": -0.677, "band_gap_with_spin_orbit_eV": 0.0, "states_at_fermi_level_with_spin_orbit_per_eV_per_atom": 0.34, "dimensions_of_bonding": 3, "is_polar": false, "nearest_neighbours_Å": {"Ga–Sn": 2.74, "Eu–Ga": 3.06, "Eu–Sn": 3.35}, "neighbours": {"Eu1": "6 Sn at 3.35 Å [octahedron, angles 85 to 95°]", "Eu2": "6 Ga at 3.06 Å and 6 Sn at 3.57 Å", "Ga": "3 Sn at 2.74 Å, 3 Eu at 3.06 Å and 1 Ga at 3.18 Å", "Sn": "3 Ga at 2.74 Å and 6 Eu (3 at 3.35 and 3 at 3.57 Å)"}, "lowest_mixture_of_other_formulas": [{"formula": "Eu3Sn5", "space_group": "Cmcm", "share_of_atoms": 0.5, "formation_energy_eV_per_atom": -0.672, "structure_is_from": "the Materials Project"}, {"formula": "Eu3Ga8", "space_group": "Immm", "share_of_atoms": 0.458, "formation_energy_eV_per_atom": -0.585, "structure_is_from": "the Materials Project"}, {"formula": "EuSn", "space_group": "Cmcm", "share_of_atoms": 0.042, "formation_energy_eV_per_atom": -0.806, "structure_is_from": "the Materials Project"}], "energy_above_that_mixture_meV_per_atom": -37}, "measured": ["Measured at 292 K: a = 4.524 Å and c = 18.067 Å (You et al., Inorganic Chemistry, 2007; COD 4339610). The relaxed volume is 0.3% larger. In the measured cell, the relaxed fractional coordinates put every atom within 0.03 Å of its measured place.", "Measured: volume 26.69 Å³/atom (292 K, diffraction)."], "notes_on_the_results": {"notes": ["The formation energy is relative to distorted bcc Eu (antiferromagnetic in r²SCAN), α-Ga and grey Sn.", "Learned potentials relaxed some other structures of this formula and put them higher, and DFT didn't calculate them. The nearest is in space group P-6m2, and is estimated to lie about 85 meV per atom higher.", "The relaxed crystal is itself among the listed phases, one from the Materials Project, and the Materials Project or the COD lists a sample in its space group.", "The magnetic order is undecided, since the lowest states are too close to rank with confidence.", "It has no gap, as the valence and conduction bands overlap, by at least 0.33 eV.", "With spin–orbit coupling it has no gap, as the valence and conduction bands overlap by at least 0.31 eV. Without it there is none, as they overlap by at least 0.33 eV. The two overlaps come from different k-points, so a change in them needn't all be the coupling's."]}, "run_times": {"relaxation_and_ground_state": ["r²SCAN single point, 3 runs (12 atoms, spin-polarised): from 19 s (50 k-points) to 27 s (243 k-points, light settings) on 4 vCPUs (AMD EPYC), summing to 69 s.", "r²SCAN single point, 11 runs (spin-polarised): from 11 s (12 atoms, 300 k-points, light settings) to 82 s (24 atoms, 216 k-points) on 16 vCPUs (AMD EPYC), summing to 6.5 min.", "r²SCAN relaxation, 3 runs (spin-polarised): from 20 s (12 atoms, 192 k-points, 5 steps) to 4.1 min (24 atoms, 216 k-points, 4 steps) on 16 vCPUs (AMD EPYC), summing to 6.0 min.", "r²SCAN single point with band energies, 3 runs (24 atoms, 216 k-points, spin-polarised): from 2.8 min (bands at 34 k-points) to 3.8 min (bands at 102 k-points) on 16 vCPUs (AMD EPYC), summing to 10 min.", "r²SCAN single point with density of states (24 atoms, 30 k-points, 240-point k-mesh for the density of states, spin-polarised): 82 s on 16 vCPUs (AMD EPYC).", "r²SCAN+SOC single point with density of states (24 atoms, 30 k-points, 240-point k-mesh for the density of states): 27 min on 16 vCPUs (AMD EPYC).", "r²SCAN+SOC single point with band energies (24 atoms, 30 k-points, bands at 14 k-points): 19 min on 16 vCPUs (AMD EPYC).", "Together these used 19 vCPU-hours."]}}